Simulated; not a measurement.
{"film": "amorphous In–Zn oxide (In:Zn = 1:2)", "defect": "one added H", "method": "Plane-wave PAW DFT in VASP 6.6.1, with the potentials In_d, Ga_d_GW, Zn, O and H, at 450 eV, in a periodic amorphous cell of about 72 metal atoms, made self-consistent at the one k-point (¼, ¼, ¼). Each run begins with a rough one in PBEsol, which in a charged cell gives a BRMIX warning, as it starts from neutral atoms. Every run is a single point at a structure that r²SCAN relaxed in our DFT code, in a cell that a learned potential had quenched. A defect's structure is a minimum from a search about one site. It needn't be the lowest there, nor its charge the stable one. The cell has one defect for about 100 O, and a uniform background cancels any charge. Its O are matched to the perfect film's by the least movement, which also names any vacant site, and a distance from the defect is from the nearest of that site and its H. r²SCAN and LAK are meta-GGAs, and HSE06 is a screened hybrid. A quadrupole coupling, as NMR sees it, is C_Q = eQV_zz/h, where V_zz is the largest principal value in size of the electric field gradient at the nucleus, with the atoms at rest and no spin. η is that tensor's asymmetry, from 0 to 1, and near 1 the sign of C_Q means little. Q is 2.85783 for ²H, −25.58 for ¹⁷O, 772 for ¹¹⁵In, 107 for ⁷¹Ga and 122 for ⁶⁷Zn, in mb (Pyykkö, Mol. Phys. 116, 1328, 2018), the last good to 8%. The cores are frozen, so their polarisation is left out. The atoms described are any H, any hydroxyl's O, the nearest metal to any H on metal and, where electrons are trapped, the nearby metal or pair of metals whose spheres gain most s electrons in r²SCAN. Beside an H, those must also match the metals that hold the electrons in our DFT code. If that leaves no O or no metal, the most changed one is added, which is that within 4 Å whose 1s level the defect moves most, up or down. In, Ga and Zn count as bonded to O within 2.65, 2.35 and 2.5 Å, and to H within 2.45, 2.2 and 2.25, and H to O within 1.3.", "film's_making": "The film is modelled by 7 cubic, periodic and stoichiometric cells of 156 atoms, with no surface and no hydrogen of their own. A learned potential cooled each from a melt, at 10 K/ps from 1,900 to 700 K, at no pressure. 1 more of this film's cells was dropped for beginning to crystallise. r²SCAN relaxed the cells to zero pressure, though a cube keeps a shear stress of about 1 GPa, and aged them: it put a vacancy (neutral, and +2) or a proton at each O, or a hydride beside each metal atom, relaxed, undid that and relaxed again, and kept any form that was over 0.04 eV lower with no O–O or metal–metal bond. A wider search can still find lower ones. A sputtered or ALD film isn't made so, and its structure may differ.", "known_errors": "Against PySCF's r²SCAN with all electrons in 11 small molecules, the gradients at In, Ga and Zn were on average 10 to 12% too small with the usual potentials, and 2 to 4% with semicore ones, which free the next s and p shells. With either they were about 4% too small at O, and 3% too large at H. In four cells of amorphous InGaZnO₄, semicore potentials raised In's by 10%, Ga's by 9% and Zn's by 4%. No value here is corrected for that. In five defects' cells with the usual potentials, a cutoff of 600 eV or four k-points moved an element's in r²SCAN by under 1% on average. No larger cell was tried, and no second code has repeated a film.", "lab_check": "Against seven measured couplings of Zn, Ga and O in crystalline oxides and hydroxides, r²SCAN's median miss was 20%, which misses our bar of 15%, LAK's 20% and HSE06's 18%. r²SCAN's were 20 to 26% too small at three Ga, 43% at the one Zn, and up to 17% too large at three O. With semicore potentials, which we tried afterwards, its median miss was 18%. We found none at In or H, or in a film.", "series": "Quadrupole couplings: added H atoms in amorphous In–Zn oxide (In:Zn = 1:2)", "cell": {"name": "cell 3, site 138", "atoms_with_no_defect": "In24 Zn48 O84", "side_Å": 12.44, "film's_density_g/cm³": 6.17}, "charge": "−1", "hydrogen_is": "a hydroxyl", "atoms_within_4_Å_of_the_defect_or_described_below,_by_their_numbers_in_this_cell,_xyz_in_Å": "H 156: 0.00 0.00 0.00; O 125: -0.29 0.78 -0.52; O 81: 0.49 -1.55 0.77; Zn 61: -1.42 -0.90 1.43; Zn 67: 2.13 -0.67 0.15; Zn 49: 0.52 2.57 -0.18; In 3: 0.31 0.51 -2.65; O 82: 2.26 0.16 -1.68; In 2: -2.63 0.83 -0.77; O 84: 0.04 -1.65 -2.37; O 96: -2.30 0.88 1.55; O 138: -2.63 -1.24 -0.16; Zn 27: 0.72 -2.81 -0.80; O 115: -0.01 0.63 3.15; Zn 35: -1.78 -2.19 -1.67; O 152: 2.79 0.14 1.76; Zn 45: -1.14 2.17 2.47; O 130: -1.78 1.12 -2.78; O 72: 0.27 2.99 -2.07; Zn 29: 0.55 -2.65 2.44; O 91: -0.20 3.46 1.33; O 137: 2.47 2.84 0.10; Zn 62: 1.73 -0.24 3.34; O 101: -1.29 -2.03 3.02; O 151: -1.02 -3.72 -0.65; Zn 38: 3.16 1.86 -1.43; In 5: -3.68 3.15 0.53", "about_this_form": ["In r²SCAN this form's highest filled level lies over the conduction edge or within 0.3 eV of it, so in a larger cell the band may take its electrons.", "Its H is bonded as at charge +1, and metals nearby trap the two further electrons. Except in Ga-rich films with no In, such forms nearly always lie over their site's form at +1 in HSE06, even with the Fermi level at the conduction edge."], "nuclei": [{"nucleus": "²H of atom 156", "is": "a hydroxyl's H", "neighbours_(and_how_many_O_each_metal_has)": "nearest O at 0.980 and 1.80 Å; its O has Zn at 1.99 Å (4 O), In at 2.23 Å (6 O), In at 2.35 Å (5 O)", "C_Q_MHz": {"r²SCAN": 0.241, "LAK": 0.24, "HSE06": 0.242}, "η": {"r²SCAN": 0.09, "LAK": 0.09, "HSE06": 0.09}}, {"nucleus": "¹⁷O of atom 125", "is": "a hydroxyl's O", "neighbours_(and_how_many_O_each_metal_has)": "Zn at 1.99 Å (4 O), In at 2.23 Å (6 O), In at 2.35 Å (5 O); H at 0.980 Å", "from_the_defect_Å": 0.98, "in_the_perfect_film": "Zn at 1.95 Å (4 O), In at 2.17 Å (5 O), Zn at 2.19 Å (5 O), In at 2.25 Å (6 O)", "moved_from_there_Å": 0.18, "in_the_perfect_film_in_r²SCAN": {"C_Q_MHz": -1.7, "η": 0.82}, "C_Q_MHz": {"r²SCAN": -5.57, "LAK": -5.87, "HSE06": -5.62}, "η": {"r²SCAN": 0.24, "LAK": 0.24, "HSE06": 0.23}}, {"nucleus": "¹¹⁵In of atom 5", "is": "a metal with a share of the trapped electrons", "neighbours": "O at 2.11, 2.15, 2.26 and 2.31 Å; nearest metal In at 2.86 Å", "from_the_defect_Å": 4.88, "in_the_perfect_film": "O at 2.07, 2.08, 2.10, 2.17 and 2.19 Å; nearest metal Zn at 3.03 Å", "moved_from_there_Å": 0.43, "s_electrons_gained_in_r²SCAN": 0.13, "in_the_perfect_film_in_r²SCAN": {"C_Q_MHz": 285, "η": 0.3}, "C_Q_MHz": {"r²SCAN": 189, "LAK": -191, "HSE06": -197}, "η": {"r²SCAN": 0.94, "LAK": 0.94, "HSE06": 0.94}}, {"nucleus": "¹¹⁵In of atom 2", "is": "a metal with a share of the trapped electrons", "neighbours": "O at 2.15, 2.16, 2.21, 2.34 and 2.35 Å; nearest metal In at 2.86 Å", "from_the_defect_Å": 2.86, "in_the_perfect_film": "O at 2.11, 2.14, 2.14, 2.17 and 2.17 Å; nearest metal Zn at 3.00 Å", "moved_from_there_Å": 0.18, "s_electrons_gained_in_r²SCAN": 0.06, "in_the_perfect_film_in_r²SCAN": {"C_Q_MHz": 213, "η": 0.52}, "C_Q_MHz": {"r²SCAN": 109, "LAK": 119, "HSE06": 123}, "η": {"r²SCAN": 0.55, "LAK": 0.35, "HSE06": 0.48}}], "other_atoms_within_4_Å": {"columns": "the atom (and its neighbours), its distance from the defect in Å, C_Q in MHz in the perfect film in r²SCAN, the same here in r²SCAN, LAK and HSE06, and η here in r²SCAN", "rows": ["O 81 (Zn4) 1.80 -3.37 -3.01 2.91 -3.12 0.99", "Zn 61 (4 O, was 5 O) 2.20 -6.9 20.6 21.0 21.2 0.96", "Zn 67 (4 O) 2.24 23.9 21.8 22.3 22.2 0.22", "Zn 49 (4 O) 2.63 19.9 -20.0 -20.4 -20.8 0.89", "In 3 (6 O) 2.71 168 200 199 211 0.28", "O 82 (InZn3) 2.83 -1.14 -0.88 -0.81 -0.98 0.66", "O 84 (InZn3) 2.89 -2.16 -2.34 -2.23 -2.50 0.52", "O 96 (InZn3, was In2Zn2) 2.90 -1.72 1.48 1.54 1.93 0.14", "O 138 (In2Zn2) 2.91 1.58 -1.80 -1.77 -1.87 0.15", "Zn 27 (4 O) 3.01 11.6 -12.9 -13.1 -13.4 0.33", "O 115 (Zn4, was Zn5) 3.21 -2.75 2.51 2.33 2.61 0.37", "Zn 35 (4 O) 3.27 17.1 17.1 17.5 17.4 0.56", "O 152 (InZn3) 3.30 -1.70 -1.46 -1.38 -1.50 0.38", "Zn 45 (4 O, was 5 O) 3.47 -12.1 15.0 15.4 15.4 0.47", "O 130 (In3Zn) 3.49 2.61 2.82 2.65 2.98 0.80", "O 72 (In2Zn2) 3.64 3.35 2.73 2.51 2.94 0.23", "Zn 29 (4 O) 3.64 13.2 15.8 16.0 16.2 0.69", "O 91 (Zn4) 3.71 -1.76 1.87 1.82 1.89 0.33", "O 137 (Zn4) 3.76 1.22 1.00 0.97 1.01 0.18", "Zn 62 (4 O) 3.77 -12.7 12.0 12.3 12.5 0.24", "O 101 (InZn3) 3.86 -2.19 -1.28 -1.10 -1.46 0.41", "O 151 (Zn4) 3.91 -2.43 -1.92 -1.84 -1.99 0.82", "Zn 38 (4 O) 3.93 17.6 17.4 17.7 17.7 0.44"]}, "run_times": ["r²SCAN ground state, with core levels and field gradients, in VASP, 2 runs (156 to 157 atoms): 388 to 632 s each on 16 vCPUs (AMD EPYC).", "LAK ground state, with core levels and field gradients, in VASP (157 atoms): 503 s on 16 vCPUs (Intel Xeon).", "HSE06 ground state, with core levels and field gradients, in VASP (157 atoms): 2,420 s on 16 vCPUs (Intel Xeon)."]}